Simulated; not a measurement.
{"material": "amorphous SiO₂/largely crystalline HfO₂ with an oxide layer of 50% La and 50% Nb, at 10.9×10¹⁴ cations/cm²", "family": "thinner and thicker dipole layers between amorphous silica and largely crystalline hafnia", "design": {"dopant": "La", "codopant": "Nb", "share": 50, "cations": 12}, "added_cations_1e14_per_cm2": {"La": 5.44, "Nb": 5.44}, "method": "Learned potentials made this structure. NEP89 quenched the two films, and PET-MAD relaxed them, and then, with every mass set to 25 u, melted the middle of the stack at 5000 K, held it at 3200 K for 4.5 ps, cooled it to 1400 K in 9 ps and then to 100 K, and relaxed it. r²SCAN at 500 eV (PAW, Γ point, dipole correction) then relaxed it for up to 12 steps, towards 0.12 eV/Å. Atoms tagged 0 stayed where the potentials put them, and those tagged 2 moved as one body. The undoped stacks' and crystalline oxides' values were calculated beforehand in the DFT code, with the same PAW files. A threshold shift is the vacuum step of a blank, which is the same stack with a layer of HfO₂, less this stack's. The blank's layer has as many cations as this one. What HSE06 adds to the blank is taken from a blank with eight. No cell was tested for whether bonds still join the silica to the hafnia.", "check_against_measurements": "At this dose the method failed its check. With La, Al and Y, mean shifts from the blank were 0.37 V off, where predicting no shift gives 0.29, though the three came out in the measured order. From the stack with no layer, which wasn't the check's zero, they were 0.20 V off. The measured values were interpolated or scaled from other doses, and the other elements and quantities are unchecked at this one. Measured with La alone, in other stacks: −55 mV for each 10¹⁴/cm² (Suarez-Segovia et al., IEEE Electron Device Letters), and −0.35 V from a cap of unknown dose (Sato et al., VLSI Symposium 2008). No measured shift was compared for Nb.", "limits": "There is no silicon channel, gate metal or fixed charge, and the layer was put at the interface by hand. The potentials have no explicit long-range electrostatics. PET-MAD's energies favour large dipoles more than r²SCAN's do, so it probably exaggerates differences between layers. The slab's free faces can set its gap. The melt's height is fixed by an assumed volume for each oxide, which the added thickness mostly repeats.", "note": "This is one small glass. Its step scatters from glass to glass by 0.6 to 1.2 V, depending on the layer, so only the mean of many is a prediction. A state's shares are as the DFT code divides it among the atoms, and another division would give other shares.", "zero_of_the_shifts": "The blank only adds HfO₂ to HfO₂, which should shift nothing, yet its vacuum step lies 0.41 ± 0.05 V from that of the stack with no layer, for an unknown cause. So the zero of these shifts is unsure by about that much, and those from the blank were mostly more negative than the measured ones.", "threshold_shift_of_all_cells_V": {"mean": -0.447, "standard_error": 0.075, "cells": 128, "mean_from_the_stack_with_no_layer": -0.037}, "r2SCAN": {"vacuum_step_hafnia_less_silica_eV": -0.266, "slab_gap_eV": 3.286, "highest_filled_state_shares": {"Si": 0.0, "O": 0.95, "Hf": 0.04, "La": 0.01, "Nb": 0.0}, "lowest_empty_state_shares": {"Si": 0.02, "O": 0.33, "Hf": 0.01, "La": 0.04, "Nb": 0.59}, "threshold_shift_V": -1.531, "largest_force_left_eV_per_angstrom": 1.109, "dopants": {"La": {"effective_coordination_number": 6.12, "oxygen_bond_angstrom": 2.486, "share_of_its_oxygens_on_Si": 0.12, "share_of_its_oxygens_on_Hf": 0.62}, "Nb": {"effective_coordination_number": 4.49, "oxygen_bond_angstrom": 1.902, "share_of_its_oxygens_on_Si": 0.22, "share_of_its_oxygens_on_Hf": 0.44}}, "Si_O_Si_bridges": 42, "oxygens_on_one_Si": 12, "O_O_bonds": 0}, "structure_from_the_learned_potentials": {"cell_angstrom": [10.5, 10.5, 32.0], "elements": "Si O Si O O O O Si Si Si O Si Si O O O O O Si O O O Si Si O O Si O O Si Si O Si O O O O O Si O O Si O O O O O Si Si O O O O Si Si O O O O O O Si Si O O O O Si O Si O O O Hf Hf O Hf Hf O Hf Hf O O O O O O O O O Hf Hf Hf O O O O O O O Hf Hf Hf Hf O O O O Hf O O O Hf O O Hf O O O O O Hf O O O O O Hf O O O O Hf O Hf Hf Hf Hf O O O O O Hf O O O O O O O O La Nb La O O O Nb O O O La O O Nb La O O Nb O La O La Nb Nb O O O O", "tags": "111110010000110110011101010101100001001110000101001011000001110010111011222111211211211111222111121211121212111112122212112122121112111112111221111111111111111111111111111111111111", "positions_angstrom": [[7.361, 7.019, 10.158], [0.464, 9.934, 12.739], [1.337, 4.247, 10.842], [4.059, 2.088, 12.857], [7.21, 0.401, 10.116], [4.228, 0.771, 6.339], [3.615, 0.023, 8.693], [10.438, 6.897, 10.408], [8.544, 1.323, 6.455], [1.654, 8.799, 6.959], [7.317, 7.693, 6.436], [6.32, 3.353, 6.491], [6.953, 4.464, 11.761], [7.206, 3.573, 10.41], [10.498, 6.438, 8.88], [6.706, 6.005, 11.236], [0.712, 8.243, 10.84], [3.289, 8.769, 6.79], [4.272, 9.977, 7.308], [6.612, 8.419, 10.595], [1.096, 1.621, 14.048], [2.143, 1.649, 17.421], [1.027, 1.058, 6.17], [5.901, 3.231, 9.471], [3.034, 5.487, 8.356], [5.03, 2.182, 10.339], [7.544, 6.204, 7.078], [0.511, 5.607, 11.203], [8.376, 9.32, 8.319], [5.216, 1.644, 11.834], [7.842, 1.103, 13.321], [3.107, 3.1, 7.465], [0.102, 6.146, 7.3], [7.594, 2.522, 5.906], [7.888, 10.376, 6.039], [5.517, 4.384, 12.527], [9.104, 5.886, 6.772], [1.35, 9.315, 8.501], [0.058, 2.505, 13.143], [9.71, 10.404, 10.293], [6.44, 4.134, 15.072], [2.081, 4.222, 8.0], [1.308, 1.248, 7.776], [0.946, 4.78, 6.993], [2.177, 1.953, 5.392], [0.826, 3.128, 11.872], [8.712, 1.345, 8.099], [6.703, 9.878, 11.286], [7.343, 9.203, 7.039], [6.665, 4.953, 6.498], [7.625, 10.09, 12.624], [1.139, 9.95, 5.912], [6.622, 1.972, 12.608], [3.799, 5.441, 9.823], [8.544, 0.18, 9.223], [5.803, 9.532, 7.431], [6.145, 2.661, 7.969], [0.892, 7.412, 6.65], [7.179, 6.339, 8.657], [8.144, 4.392, 12.823], [1.21, 3.72, 9.305], [0.494, 9.837, 11.115], [2.012, 0.276, 8.887], [4.918, 3.121, 5.654], [2.926, 4.559, 10.912], [10.025, 1.533, 5.81], [1.698, 0.316, 10.497], [10.101, 7.015, 15.762], [5.115, 4.619, 9.396], [3.613, 2.255, 6.165], [4.148, 6.759, 10.673], [5.209, 10.469, 11.723], [2.027, 9.602, 24.759], [9.033, 7.93, 25.89], [0.294, 5.494, 24.281], [1.989, 2.889, 21.432], [9.064, 2.586, 23.64], [4.572, 3.519, 14.399], [9.042, 4.504, 24.787], [7.51, 4.338, 21.044], [5.568, 7.523, 21.865], [7.284, 6.685, 26.017], [5.59, 1.965, 21.662], [7.184, 1.108, 23.5], [5.531, 1.538, 25.464], [7.238, 6.048, 22.3], [5.039, 9.436, 21.733], [2.1, 9.475, 21.5], [8.606, 5.958, 20.247], [7.422, 8.581, 21.782], [3.774, 0.203, 25.296], [7.275, 0.202, 25.308], [5.53, 7.939, 25.883], [0.092, 8.553, 22.824], [3.868, 3.724, 22.992], [8.908, 3.895, 16.55], [5.578, 4.4, 20.475], [3.786, 9.125, 26.6], [0.342, 6.077, 22.26], [9.034, 1.534, 25.48], [0.04, 10.148, 21.636], [8.878, 5.176, 18.303], [1.855, 7.605, 22.159], [3.794, 5.497, 24.28], [3.732, 6.565, 22.359], [2.033, 1.538, 25.462], [5.409, 7.397, 19.861], [2.022, 7.032, 24.083], [4.769, 6.453, 12.594], [3.762, 1.29, 23.56], [9.742, 8.562, 20.461], [3.166, 4.554, 19.471], [2.092, 2.621, 23.67], [5.544, 4.511, 24.776], [8.772, 0.535, 21.56], [0.273, 0.2, 25.307], [5.524, 7.031, 24.077], [3.783, 6.683, 26.02], [3.839, 1.638, 19.483], [0.279, 9.12, 26.608], [4.628, 10.385, 17.555], [6.804, 0.147, 21.519], [7.273, 9.123, 26.608], [0.351, 4.742, 19.235], [2.043, 4.508, 24.778], [0.284, 6.68, 26.026], [7.289, 3.629, 23.104], [7.299, 5.495, 24.279], [0.299, 3.527, 23.477], [1.693, 9.551, 18.356], [6.323, 7.134, 13.72], [5.532, 9.603, 24.748], [2.997, 6.338, 15.29], [2.193, 7.235, 20.142], [0.284, 2.899, 20.308], [9.108, 7.326, 21.924], [5.515, 2.535, 23.71], [2.03, 7.934, 25.888], [3.579, 5.204, 13.677], [5.598, 2.774, 17.609], [0.327, 1.015, 23.359], [9.036, 7.027, 24.082], [9.027, 9.598, 24.762], [4.04, 3.068, 20.855], [7.89, 1.312, 14.896], [10.273, 2.405, 18.346], [10.016, 6.693, 17.353], [4.753, 6.982, 16.252], [10.405, 0.833, 16.187], [7.272, 6.156, 17.858], [6.764, 0.024, 19.547], [4.082, 1.804, 15.43], [0.946, 3.126, 16.198], [5.98, 8.132, 15.308], [5.223, 5.375, 18.184], [0.994, 6.421, 15.174], [5.41, 9.779, 14.778], [9.899, 8.566, 15.274], [0.534, 0.412, 18.184], [1.866, 9.63, 15.251], [8.874, 7.186, 10.659], [3.326, 4.322, 15.885], [3.537, 10.407, 13.857], [2.555, 6.33, 17.426], [9.266, 1.64, 12.684], [4.131, 1.591, 17.437], [7.79, 8.491, 18.878], [3.669, 7.706, 13.804], [10.077, 3.624, 14.243], [1.91, 5.834, 19.035], [7.267, 8.557, 16.503], [3.722, 9.603, 19.75], [7.9, 3.617, 19.146], [7.862, 1.697, 17.556], [0.276, 10.175, 14.726], [8.276, 4.444, 14.772], [8.824, 6.19, 15.056], [0.704, 0.907, 20.107], [9.269, 10.284, 18.21], [9.224, 3.194, 21.484]]}, "structure_after_r2SCAN": {"cell_angstrom": [10.5, 10.5, 32.0], "elements": "Si O Si O O O O Si Si Si O Si Si O O O O O Si O O O Si Si O O Si O O Si Si O Si O O O O O Si O O Si O O O O O Si Si O O O O Si Si O O O O O O Si Si O O O O Si O Si O O O Hf Hf O Hf Hf O Hf Hf O O O O O O O O O Hf Hf Hf O O O O O O O Hf Hf Hf Hf O O O O Hf O O O Hf O O Hf O O O O O Hf O O O O O Hf O O O O Hf O Hf Hf Hf Hf O O O O O Hf O O O O O O O O La Nb La O O O Nb O O O La O O Nb La O O Nb O La O La Nb Nb O O O O", "tags": "111110010000110110011101010101100001001110000101001011000001110010111011222111211211211111222111121211121212111112122212112122121112111112111221111111111111111111111111111111111111", "positions_angstrom": [[7.389, 6.984, 10.176], [0.334, 9.726, 12.662], [1.407, 4.21, 10.857], [4.052, 2.005, 12.782], [7.204, 0.384, 10.094], [4.228, 0.771, 6.339], [3.615, 0.023, 8.693], [10.46, 6.827, 10.42], [8.544, 1.323, 6.455], [1.654, 8.799, 6.959], [7.317, 7.693, 6.436], [6.32, 3.353, 6.491], [6.925, 4.387, 11.73], [7.18, 3.558, 10.338], [10.498, 6.438, 8.88], [6.736, 5.95, 11.229], [0.786, 8.159, 10.777], [3.289, 8.769, 6.79], [4.272, 9.977, 7.308], [6.664, 8.391, 10.621], [1.049, 1.316, 13.959], [1.875, 1.283, 17.324], [1.027, 1.058, 6.17], [5.858, 3.242, 9.442], [3.034, 5.487, 8.356], [4.904, 2.195, 10.226], [7.544, 6.204, 7.078], [0.51, 5.528, 11.209], [8.376, 9.32, 8.319], [5.146, 1.596, 11.69], [7.887, 1.275, 13.016], [3.107, 3.1, 7.465], [0.102, 6.146, 7.3], [7.594, 2.522, 5.906], [7.888, 10.376, 6.039], [5.474, 4.34, 12.456], [9.104, 5.886, 6.772], [1.35, 9.315, 8.501], [0.152, 2.339, 13.05], [9.72, 10.331, 10.243], [6.285, 3.966, 15.024], [2.081, 4.222, 8.0], [1.308, 1.248, 7.776], [0.946, 4.78, 6.993], [2.177, 1.953, 5.392], [1.05, 3.039, 11.896], [8.712, 1.345, 8.099], [6.697, 9.865, 11.272], [7.343, 9.203, 7.039], [6.665, 4.953, 6.498], [7.616, 10.17, 12.61], [1.139, 9.95, 5.912], [6.625, 1.995, 12.253], [3.826, 5.476, 9.784], [8.544, 0.18, 9.223], [5.803, 9.532, 7.431], [6.145, 2.661, 7.969], [0.892, 7.412, 6.65], [7.179, 6.339, 8.657], [8.106, 4.233, 12.782], [1.255, 3.696, 9.315], [0.488, 9.736, 11.052], [2.012, 0.276, 8.887], [4.918, 3.121, 5.654], [2.978, 4.611, 10.895], [10.025, 1.533, 5.81], [1.691, 0.261, 10.504], [10.08, 6.551, 15.647], [5.126, 4.651, 9.332], [3.613, 2.255, 6.165], [4.202, 6.805, 10.593], [5.177, 10.425, 11.616], [1.744, 9.264, 24.507], [8.75, 7.592, 25.637], [0.011, 5.156, 24.029], [1.743, 2.58, 21.205], [8.785, 2.272, 23.414], [4.446, 3.454, 14.346], [8.76, 4.166, 24.534], [7.192, 3.996, 20.837], [5.285, 7.199, 21.623], [7.001, 6.347, 25.765], [5.343, 1.719, 21.393], [6.914, 0.77, 23.233], [5.249, 1.2, 25.211], [6.922, 5.722, 22.061], [4.774, 9.111, 21.496], [1.841, 9.064, 21.229], [8.364, 5.579, 20.078], [7.142, 8.235, 21.446], [3.492, -0.135, 25.044], [6.993, -0.136, 25.056], [5.248, 7.601, 25.63], [-0.179, 8.198, 22.603], [3.598, 3.402, 22.734], [8.796, 3.508, 16.514], [5.278, 4.161, 20.203], [3.503, 8.787, 26.347], [0.038, 5.704, 22.033], [8.751, 1.196, 25.227], [-0.209, 9.789, 21.415], [8.664, 4.85, 18.137], [1.556, 7.222, 21.9], [3.511, 5.159, 24.027], [3.46, 6.222, 22.106], [1.75, 1.2, 25.209], [5.089, 7.146, 19.609], [1.74, 6.694, 23.83], [4.784, 6.402, 12.526], [3.489, 0.961, 23.308], [9.53, 8.153, 20.229], [2.825, 4.269, 19.056], [1.821, 2.295, 23.415], [5.261, 4.173, 24.524], [8.495, 0.101, 21.228], [-0.01, -0.138, 25.054], [5.242, 6.693, 23.825], [3.501, 6.345, 25.768], [3.604, 1.32, 19.287], [-0.004, 8.782, 26.356], [4.356, 10.078, 17.256], [6.519, -0.164, 21.276], [6.99, 8.785, 26.356], [0.12, 4.292, 18.995], [1.76, 4.17, 24.526], [0.001, 6.342, 25.774], [7.007, 3.305, 22.882], [7.016, 5.157, 24.027], [0.025, 3.185, 23.227], [1.421, 9.143, 18.161], [6.318, 7.158, 13.604], [5.25, 9.265, 24.495], [2.957, 6.301, 15.17], [1.878, 6.795, 19.911], [0.015, 2.551, 20.126], [8.831, 6.97, 21.688], [5.228, 2.209, 23.459], [1.747, 7.596, 25.636], [3.552, 5.16, 13.599], [5.389, 2.429, 17.436], [0.032, 0.667, 23.094], [8.754, 6.689, 23.829], [8.744, 9.26, 24.51], [3.76, 2.828, 20.576], [7.884, 1.88, 14.514], [9.954, 1.958, 18.221], [10.205, 6.147, 17.267], [4.714, 6.982, 16.119], [10.188, 0.437, 16.008], [7.15, 5.961, 17.663], [6.483, -0.189, 19.293], [3.705, 1.752, 15.328], [0.726, 2.793, 16.159], [5.867, 8.166, 15.148], [4.967, 5.164, 17.882], [0.973, 6.091, 14.971], [5.358, 9.846, 14.564], [9.845, 8.13, 15.239], [0.282, 0.03, 18.036], [1.797, 9.292, 15.122], [8.904, 7.143, 10.679], [3.425, 4.34, 15.888], [3.382, 10.363, 13.736], [2.54, 6.362, 17.252], [9.349, 1.623, 12.358], [3.888, 1.298, 17.288], [7.535, 8.185, 18.748], [3.685, 7.686, 13.694], [10.121, 3.405, 14.161], [1.562, 5.598, 18.613], [7.155, 8.554, 16.342], [3.464, 9.174, 19.47], [7.617, 3.315, 18.954], [7.568, 1.35, 17.64], [0.165, 9.754, 14.64], [8.148, 3.93, 14.719], [8.789, 5.705, 15.079], [0.518, 0.554, 19.939], [9.029, 9.913, 18.081], [8.912, 2.805, 21.259]]}, "run_times": ["melt and quench of 2 cells with the learned potential PET-MAD, 64 runs (180 atoms): 2,250 to 5,180 s each on 4 vCPUs (AMD EPYC, Intel Xeon).", "r²SCAN relaxation, 128 runs (180 atoms): 137 to 967 s each on 16 vCPUs (AMD EPYC, Intel Xeon).", "HSE06 single point, 4 runs (180 atoms): 591 to 1,078 s each on 16 vCPUs (AMD EPYC, Intel Xeon)."]}